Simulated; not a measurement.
{"what": "Modifying a surface, as before an etch: OH replaced by Br, on a rearranged form of hydroxylated hexagonal La₂O₃(0001), with OH", "coverage": "6 exchanges in the cell, which is 5.0 per nm², or 2/3 for each (1×1) cell of the unreconstructed face", "series": "The coverage changes, through 1, 3, 6, 9 and 12 in the cell.", "method": "Plane-wave PAW DFT in our DFT code, with a smooth cutoff centred on 570 eV, a Γ-centred 2×2 mesh, a dipole correction, and Gaussian smearing of 0.02 eV, extrapolated to zero. Slabs and gases were relaxed in r²SCAN+rVV10. RPBE, rev-vdW-DF2 and HSE06 are single points on the r²SCAN+rVV10 structures and lattice, and of those only rev-vdW-DF2 has dispersion. The cell keeps the untreated lattice, so a modified layer can be strained. Energies have no zero-point, thermal or spin–orbit terms, and none is a barrier. Each slab's energy had a search for lower electronic states, spin-polarised ones included (a lighter one in HSE06). Each gas is the lowest of a few shapes, in each functional's own lowest spin, which needn't be the measured ground state.", "starting_surface": "La₃₆H₁₂O₆₀, over 120.3 Å². The slab was cut from the bulk crystal, with 2 layers of five planes, of which the lowest is held. Water was split on it, at places that were sought with the learned potential PET-MAD and ranked in r²SCAN+rVV10. Its top layer is an oxyhydroxide, with one OH in twelve buried. Its back is bare and relaxed. The ending has many forms. This is the lowest that a search found in this cell, and an adsorbate may bring about a lower one. All that, and any count in its name, describes the surface as it was first made. A further search with nothing added, on learned potentials and then in DFT, found a rearranged form, which is the start here. Its energy against the first, in eV a cell, is -0.18 in r²SCAN+rVV10, +0.01 in RPBE and -0.14 in rev-vdW-DF2. Back bonds broken: none. New ones: none. A real surface needn't have this form.", "search": "Basin hopping with short anneals, on the learned potentials PET-MAD-XS and PET-MAD-S (1.6), which have no spin, tried 7,495 structures, with the added atoms on the surface, in its bonds and beneath it. From the lowest, 200 more were tried on another learned potential. The lowest from a search that began on the surface as it was first made was a start and a candidate too. The lowest structures at a neighbouring coverage (after a further search) and with other added elements were also tried here, first on a learned potential. The structure shown was missed by this coverage's own search, and made from the lowest with another element in the added one's place. The surface's own atoms could move, but none was added or lost beyond the exchange, which fixes only the net composition. A structure didn't count if a molecule had come off (but for a hydride that hydrogen bonds hold), if two like added atoms had bonded, if one lay among the held atoms, or if it stood over 6 Å above the starting top. DFT calculated 23 of them and relaxed 22, with PET-MAD-S choosing the optimiser's steps. The lowest in this cell needn't be the real surface's form, nor one that it can reach.", "known_errors": "This surface's values haven't been checked against measurements. On elemental metals, r²SCAN+rVV10 overbound 14 measured adatoms by a mean 12% of their bonds (0.41 eV), and RPBE erred by 5%. Against nine measured enthalpies of reactions among main-group gases, the bare electronic energies were off by a mean 2% (0.16 eV) in r²SCAN+rVV10, 8% in RPBE, 5% in rev-vdW-DF2 and 2% in HSE06. Against four of tungsten's fluorides, which also lack spin–orbit coupling, r²SCAN+rVV10 overbound by a mean 7% (0.9 eV). Removal energies haven't been checked against measurements, and aren't etch rates. They can jump by several eV between coverages, with how well the hole heals. Of about 1,600 whose remaining atoms another calculation also reached, a fifth were over 10% lower with the rest in its lowest known form. RPBE's removal energies can be far below the others'. In one test each on Si, TiN and HfO₂, relaxing the slabs in RPBE at its own volume raised them by 1, 5 and 19% (up to 0.65 eV), which closed under a fifth of that difference. A second search, twice as hard and from another seed, ended over 0.05 eV a cell above or below the first in 3 of 78 plain overlayers, and in 33 of 76 rebuilt layers. Those 33 differed by a median 3% of the mean reaction energy (0.04 eV), and four by over 10%. On the same structures and one k-point, VASP differed from our DFT code by a mean 0.7% in both 173 reaction energies (0.01 eV) and 100 removal energies (0.03 eV). Lower structures can still have been missed. A rebuilt layer's shift of levels depends on the structure that its search ended in, which all the methods share. In 76 such layers a second search moved it by a mean 22% (0.24 eV) in r²SCAN+rVV10, and by up to 2 eV, with a change of sign. It moved 78 plain overlayers' shifts by a mean 4%, and seven of those by 0.05 to 0.5 eV.", "lowest_structure_in_r²SCAN+rVV10": "Back bonds broken in the cell, besides those of the atoms that were exchanged: 2. Added atoms that lie beneath a neighbour: 0. New bonds among the surface's own atoms: 5 La–O. These changes count from a shifted, turned or mirrored copy of the starting surface, which is nearer to this structure.", "reaction_energies_eV (negative is downhill)": [{"reaction": "OH(surface) + HBr(g) → Br(surface) + H₂O(g)", "mean_from_the_starting_surface": {"r²SCAN+rVV10": -1.03, "RPBE": -0.81, "rev-vdW-DF2": -0.92, "HSE06": -0.97}, "methods_on_its_sign": "they agree", "mean_from_3_to_6_in_the_cell": {"r²SCAN+rVV10": -0.73, "RPBE": -0.51, "rev-vdW-DF2": -0.63, "HSE06": -0.67}}, {"reaction": "OH(surface) + 1/2 Br₂(g) → Br(surface) + 1/2 O₂(g) + 1/2 H₂(g)", "mean_from_the_starting_surface": {"r²SCAN+rVV10": 0.93, "RPBE": 1.07, "rev-vdW-DF2": 1.06, "HSE06": 1.1}, "methods_on_its_sign": "they agree"}], "taking_off_an_atom": {"about": "The energy to take one atom of the surface into the gas, alone or with ligands from within 5 Å. PET-MAD-S ranked up to 12 unlike atoms that have enough within that reach, mostly with only their own and the nearest others, and DFT relaxed what the easiest of those left behind. That had no further search, so each value is an upper bound on its reaction's energy in this cell. A lone atom was taken from a modified site. Bonds and moves are net changes, since a like atom can drop into the hole. Only these products were tried.", "from_this_surface": [{"leaves_as": "LaBr₃(g)", "its_unpaired_electrons_in_r²SCAN+rVV10": 0, "energy_eV": {"r²SCAN+rVV10": 6.82, "RPBE": 3.37, "rev-vdW-DF2": 6.14, "HSE06": 5.1}, "methods_on_the_sign": "they agree", "bonds_cut": {"La–O": 4, "La–Br": 7}, "net_bonds_gained_by_the_rest": {"La–O": 2}, "its_ligands": "It had 2 of its 3 ligands, and took 1 from other atoms.", "atoms_tried": 8, "largest_move_of_the_rest_Å": 2.72, "with_the_rest_in_its_lowest_known_form": {"about": "Another calculation reached a lower structure of the remaining atoms, by taking LaBr₃ off the surface with OH replaced by Br (6 in the cell), in another structure of that surface. Getting there from this one may take several hops, which weren't calculated.", "energy_eV": {"r²SCAN+rVV10": 6.67, "RPBE": 3.63, "rev-vdW-DF2": 6.12, "HSE06": 5.15}}}]}, "the_modified_layer": {"about": "All in r²SCAN+rVV10, as means over each group. For the surface's own atoms, two numbers are the values before and after the modification. Bonds are judged by distance. A back bond joins two of the starting surface's atoms, other than H and terminal groups, and counts as broken once it's 25% longer or another atom has gone into it. ICOHP (more negative for a stronger covalent bond, and not a bond energy) and the bond order ICOBI come from our DFT code's own, still provisional projection, and compare only between bonds of the same elements. Bader's charges are left out where their basins are in doubt. Löwdin's depend on the projection, and show only trends. An H on an anion can lie near enough to La to count as bonded to it, here and in the removals, which is only a contact.", "added_atoms": [{"atoms": "6 Br, bonded to 3 La", "height_over_those_Å": 2.05, "Bader_charge_e": -0.72, "Löwdin_charge_e": -0.29, "Br–La": {"length_Å": 3.133, "range_Å": [3.06, 3.24], "ICOHP_eV": -2.16, "ICOBI": 0.37}}], "lowest_and_highest_added_atom_over_the_starting_top_Å": [-0.53, -0.05], "mean_distance_to_the_nearest_like_added_atom_Å": {"Br": 3.68}, "the_surface's_atoms": [{"atoms": "9 La, bonded to 2 Br of the added atoms", "rise_Å": 0.09, "Bader_charge_e": [2.15, 2.1], "change_of_Löwdin_charge_e": -0.11, "back_bonds_an_atom": {"before": 6.9, "kept": 4.9, "broken": 0.2, "lost_in_the_exchange": 1.8, "new": {"O": 0.3}}, "kept_back_bonds": {"to": "O", "length_Å": [2.512, 2.506], "ICOHP_eV": [-3.14, -3.2], "ICOBI": [0.441, 0.465]}}], "broken_back_bonds_in_the_cell": 2}, "levels_eV": {"about": "The edges are the highest filled and lowest empty levels on the mesh, from the vacuum over the top face. The whole slab's are often states of its untreated back, so the upper half's take only levels with a third or more of their weight above about the starting slab's middle, and can jump by 1 eV or more as a level crosses that share. They are a thin slab's, which may be surface states, and aren't the bulk's ionisation energy or electron affinity.", "edges": {"r²SCAN+rVV10": {"before": {"whole_slab": [-4.64, -0.8], "upper_half": [-4.64, -0.8]}, "after": {"whole_slab": [-6.93, -2.91], "upper_half": [-6.93, -2.91]}}, "HSE06": {"before": {"whole_slab": [-5.26, -0.8], "upper_half": [-5.26, -0.8]}, "after": {"whole_slab": [-7.58, -2.51], "upper_half": [-7.58, -2.51]}}}, "rise_of_the_vacuum_level_over_the_held_atoms'_potential": {"r²SCAN+rVV10": 2.44, "RPBE": 2.35, "rev-vdW-DF2": 2.32, "HSE06": 2.45}}, "other_structures": {"others_that_r²SCAN+rVV10_relaxed_to_within_0.01_to_0.2_eV_a_cell": 0, "some_with_other_sites_or_bonds (which needn't be the next lowest)": [{"r²SCAN+rVV10_energy_above_this_one_eV_a_cell": 0.59, "added_atoms": "6 Br bonded to 3 La. Broken bonds of the surface's own: 1. New ones: 5."}, {"r²SCAN+rVV10_energy_above_this_one_eV_a_cell": 0.6, "added_atoms": "6 Br bonded to 3 La. Broken bonds of the surface's own: 0. New ones: 4."}]}, "structure": {"about": "Relaxed in r²SCAN+rVV10, in Cartesian Å, and without its 68 deepest atoms.", "cell": [[11.786, 0.0, 0.0], [-5.893, 10.207, 0.0], [0.0, 0.0, 32.0]], "added": ["Br -3.85 7.38 14.24", "Br 5.49 3.13 14.16", "Br 11.53 0.11 14.09", "Br 1.83 3.60 14.06", "Br 0.08 6.99 13.79", "Br 1.83 10.13 13.76"], "others": ["H -1.30 2.99 14.23", "H 3.45 6.96 14.01", "H -1.47 9.95 13.93", "O -1.75 3.27 13.42", "O 3.70 6.91 13.08", "O -1.69 10.07 13.00", "La 7.93 4.57 13.00", "La 2.04 1.10 12.20", "La 5.76 7.92 12.01", "La -0.16 4.54 11.90", "La 3.96 4.69 11.88", "La 9.73 1.29 11.87", "O 6.26 5.60 11.70", "La -2.03 7.98 11.68", "O -2.25 5.59 11.67", "La 5.81 1.19 11.65", "O 7.80 2.72 11.54", "La 2.03 7.90 11.53", "O -4.25 9.24 11.24", "O 3.61 2.47 11.22", "O 0.21 2.13 11.17", "O 4.19 9.38 11.11", "O 1.85 5.28 11.08", "H 7.64 6.29 10.65", "H 6.52 3.55 10.62", "H 9.13 3.59 10.60", "O -0.09 7.32 10.41", "O 1.50 10.12 10.37"]}, "run_times": ["r²SCAN+rVV10 relaxation of the starting surface in our DFT code, with other functionals' single points, 2 runs (108 atoms): 783 to 1,994 s each on 16 vCPUs (AMD EPYC, Intel Xeon).", "r²SCAN+rVV10 relaxations of a gas in our DFT code, with other functionals' single points, 6 runs (2 to 4 atoms): 29 to 800 s each on 8 vCPUs (AMD EPYC).", "r²SCAN+rVV10 relaxations with the treatment undone, in our DFT code (108 atoms): 442 s on 16 vCPUs (AMD EPYC).", "HSE06 single points in our DFT code, from r²SCAN+rVV10's states (108 atoms): 1,208 s on 32 vCPUs (Intel Xeon).", "basin hopping on the learned potentials PET-MAD-XS and PET-MAD-S (1.6), 5 runs (102 atoms): 889 to 2,335 s each on 16 vCPUs (AMD EPYC, Intel Xeon).", "random changes to structures, with no calculation: 8 s on 4 vCPUs (AMD EPYC).", "relaxations with a learned potential, and not DFT, 4 runs (102 atoms): 2 to 30 s each on one shared H100.", "r²SCAN+rVV10 relaxations of a coverage's candidates in our DFT code, with other functionals' single points, 2 runs (102 atoms): 1,008 to 7,256 s each on 16 vCPUs (Intel Xeon, Intel Xeon 6975P-C).", "r²SCAN+rVV10 relaxations of the surfaces that products leave behind, in our DFT code, with other functionals' single points (98 atoms): 1,783 s on 16 vCPUs (AMD EPYC).", "HSE06 single points in our DFT code, from r²SCAN+rVV10's states (102 atoms): 87 s on one H100."]}